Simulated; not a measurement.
{"formula": "Na2Cr2TaSe6", "space_group": "C2/m", "property": "relaxed structure and formation energy", "method": {"name": "r²SCAN", "program": "dft", "known_error": "On compounds other than oxides and halides in our tests, it missed measured formation enthalpies by 0.06 eV per atom and volumes by 1.6% on average. Its competing phases and elements may have used any of our builds. Put on one zero, their energies agreed within 0.13 meV per atom in nine of ten, but about one magnetic run in fifty ended in another state."}, "notes": ["A learned potential took the relaxation's first steps, and DFT finished it. No distortion of lower symmetry was looked for, except any that an order of spins or orbitals brings, so the crystal may be unstable against one.", "The values with spin–orbit coupling rest on a further run, with no atom moved and the spins started along c. All the others leave it out.", "The hull is built from a list of measured and predicted phases of these elements, in the same method. Most of those were relaxed by a learned potential and then loosely by DFT, which in a few left the potential's cell as it was.", "In our tests the cohesive energies of 22 transition metals missed by 0.4 eV per atom on average, and a compound carries its elements' errors in proportion.", "A label such as Se1 counts that element's sites, in the structure's order.", "The formation energy is relative to bcc Na, antiferromagnetic bcc Cr, bcc Ta and trigonal Se.", "Our list of phases has no other structure of this formula, so none was compared.", "r²SCAN can choose the wrong magnetic order, or give one to a crystal that really has none."], "caution": "Some of these results are doubtful; see the notes after them.", "values": {"formation_energy_eV_per_atom": -1.002, "energy_above_hull_meV_per_atom": 59, "cohesive_energy_eV_per_atom": 3.93, "band_gap_eV": 0.24, "gap_is_direct": false, "least_direct_gap_eV": 0.28, "density_g_per_cm3": 5.3, "volume_Å3_per_atom": 22.94, "magnetic_order": "ferromagnetic", "kind_of_order_is_decided_in_this_method": false, "net_moment_μB_per_formula_unit": 7.0, "formation_energy_with_spin_orbit_eV_per_atom": -1.001, "band_gap_with_spin_orbit_eV": 0.22, "dimensions_of_bonding": 3, "is_polar": false, "nearest_neighbours_Å": {"Cr–Se": 2.55, "Ta–Se": 2.59, "Na–Se": 2.97}, "neighbours": {"Na": "6 Se (4 at 2.97 and 2 at 2.98 Å) [NaSe₆ octahedron, angles 76 to 103°]", "Cr": "6 Se (2 at 2.55, 2 at 2.56 and 2 at 2.60 Å) [CrSe₆ octahedron]", "Ta": "6 Se (2 at 2.59 and 4 at 2.62 Å) [TaSe₆ octahedron, angles 84 to 96°]", "Se1": "1 Ta at 2.59 Å, 2 Cr at 2.60 Å and 2 Na at 2.98 Å", "Se2": "2 Cr at 2.55 and 2.56 Å, 1 Ta at 2.62 Å and 2 Na at 2.97 Å"}, "shortest_distances_of_other_pairs_Å": {"Cr–Ta": 3.7, "Na–Na": 3.71, "Cr–Cr": 3.71}, "lowest_mixture_of_other_formulas": [{"formula": "NaCrSe2", "space_group": "R-3m", "share_of_atoms": 0.654, "formation_energy_eV_per_atom": -1.105, "structure_is_from": "the Materials Project"}, {"formula": "NaTa4Se8", "space_group": "P6_3/mmc", "share_of_atoms": 0.236, "formation_energy_eV_per_atom": -1.032, "structure_is_by_analogy": true}, {"formula": "CrTaSe4", "space_group": "P2/m", "share_of_atoms": 0.109, "formation_energy_eV_per_atom": -0.854, "structure_is_from": "Alexandria"}], "energy_above_that_mixture_meV_per_atom": 59}, "structure": {"cell": {"a": 6.37, "b": 11.344, "c": 7.304, "beta": 107.03}, "sites": [["Na", "4g", 0, 0.1665, 0], ["Cr", "4h", 0, 0.3338, 0.5], ["Ta", "2c", 0, 0, 0.5], ["Se", "4i", 0.267, 0, 0.2915], ["Se", "8j", 0.2326, 0.1711, 0.7028]], "relaxed_in": "r²SCAN", "before_relaxation": {"source": "a calculated one from the Alexandria database", "space_group": "C2/m", "cell": {"a": 6.324, "b": 10.943, "c": 7.5, "beta": 106.03}, "sites": [["Na", "4g", 0, 0.1641, 0], ["Cr", "4h", 0, 0.3324, 0.5], ["Ta", "2c", 0, 0, 0.5], ["Se", "4i", 0.2762, 0, 0.2945], ["Se", "8j", 0.2389, 0.1705, 0.705]]}}, "notes_on_the_results": {"notes": ["Through its 6 Se, Na shares edges with 3 Na, 4 Cr and 2 Ta, and corners with 4 Cr and 2 Ta. Through its 6 Se, Cr shares edges with 4 Na, 3 Cr and 3 Ta, and corners with 4 Na. Through its 6 Se, Ta shares edges with 4 Na and 6 Cr, and corners with 4 Na.", "The magnetic order is undecided, since the lowest states are too close to rank with confidence.", "The band gap is indirect, from a point near k = (0.22, 0.49, 0.38) to a point near k = (0.2, 0.72, −0.34). At their nearest, the two edges' k-points lie 0.27 Å⁻¹ apart. Both edges of the gap belong to the majority spin. The least direct gap within one spin lies at a point near k = (0.22, 0.56, −0.56). Here k is in the reciprocal axes of the conventional cell.", "Spin–orbit coupling changes the gap by at most a third, and on average narrows the direct gaps by under a third of the least one, so the bands are taken not to be inverted by it.", "Calculated moments can open a gap as narrow as this crystal's in one that is really a metal, as r²SCAN's do in TaSe₂, though a real gap may also be wider."]}, "run_times": {"relaxation_and_ground_state": ["The learned potential PET-OMat, first guess at the structure, which DFT may not use (11 atoms): 9 s on 4 vCPUs (AMD EPYC).", "r²SCAN single point, 6 runs (11 atoms, spin-polarised): from 17 s (48 k-points, light settings) to 41 s (45 k-points) on 4 vCPUs (Intel Xeon), summing to 2.3 min.", "r²SCAN single point, 22 runs (spin-polarised): from 9 s (22 atoms, 30 k-points, light settings) to 34 s (22 atoms, 80 k-points) on 16 vCPUs (Intel Xeon), summing to 7.0 min.", "r²SCAN relaxation (11 atoms, 84 k-points, spin-polarised, 8 steps): 2.2 min on 16 vCPUs (Intel Xeon).", "r²SCAN single point, 2 runs (22 atoms, spin-polarised, light settings): 63 s (32 k-points) and 65 s (24 k-points) on 16 vCPUs (Intel Xeon).", "r²SCAN relaxation, 2 runs (22 atoms, spin-polarised, 5 steps): 40 s (45 k-points) and 61 s (40 k-points) on 16 vCPUs (Intel Xeon).", "r²SCAN single point with band energies, 3 runs (11 atoms, 160 k-points, spin-polarised): from 19 s (bands at 15 k-points) to 30 s (bands at 163 k-points) on 16 vCPUs (Intel Xeon), summing to 73 s.", "r²SCAN single point with band energies (11 atoms, 48 k-points, bands at 20 k-points, spin-polarised): 35 s on 4 vCPUs (Intel Xeon).", "r²SCAN+SOC single point with band energies, 2 runs (11 atoms, 48 k-points): 25 s (with a search for the band edges over many further k-points) and 29 s (bands at 20 k-points) on 16 vCPUs (Intel Xeon).", "Together these used 4.2 vCPU-hours."]}}